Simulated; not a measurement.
{"formula": "WMo2Se4S2", "space_group": "P3m1", "property": "electronic permittivity and Born charges", "method": {"name": "HSE06 perturbation theory, with the ions held, on the structure from r²SCAN+rVV10", "program": "dft", "known_error": "In our tests of HSE06 on 19 crystals without moments, the electronic permittivity was typically 2% from the measured one, and at worst 35% too low."}, "notes": ["The indices and the reflectance, at normal incidence, hold well below the gap and above the vibrations, and the polarisability is by Clausius and Mossotti's relation. A single permittivity is a mean over directions, and the single index and the reflectance follow from the mean electronic permittivity. The principal indices are listed lowest first, and the birefringence is their spread.", "Tensors have x along a and y in the plane of a and b, and a Born tensor is that of the atom at its site's listed position, with a row for each direction of the field. An element's sites are numbered in the structure's order.", "The structure's stability wasn't tested in HSE06.", "The values leave out spin–orbit coupling."], "caution": "Some of these results are doubtful; see the notes after them.", "values": {"electronic_permittivity": 11.2, "refractive_index": 3.35, "principal_refractive_indices": [2.282, 3.775, 3.775], "birefringence": 1.493, "reflectance_below_the_gap": 0.292, "electronic_polarisability_Å3_per_formula_unit": 33.8, "electronic_permittivity_tensor": [[14.2, 0, 0], [0, 14.2, 0], [0, 0, 5.21]], "born_charges_e": [{"site": "W", "mean": -0.41, "tensor": [[-0.45, 0, 0], [0, -0.45, 0], [0, 0, -0.32]]}, {"site": "Mo1", "mean": -1.4, "tensor": [[-1.83, 0, 0], [0, -1.83, 0], [0, 0, -0.56]]}, {"site": "Mo2", "mean": -1.42, "tensor": [[-1.84, 0, 0], [0, -1.84, 0], [0, 0, -0.57]]}, {"site": "Se1", "mean": 0.71, "tensor": [[0.92, 0, 0], [0, 0.92, 0], [0, 0, 0.29]]}, {"site": "Se2", "mean": 0.7, "tensor": [[0.92, 0, 0], [0, 0.92, 0], [0, 0, 0.27]]}, {"site": "Se3", "mean": 0.7, "tensor": [[0.91, 0, 0], [0, 0.91, 0], [0, 0, 0.27]]}, {"site": "Se4", "mean": 0.7, "tensor": [[0.91, 0, 0], [0, 0.91, 0], [0, 0, 0.28]]}, {"site": "S1", "mean": 0.2, "tensor": [[0.23, 0, 0], [0, 0.23, 0], [0, 0, 0.14]]}, {"site": "S2", "mean": 0.21, "tensor": [[0.23, 0, 0], [0, 0.23, 0], [0, 0, 0.18]]}]}, "structure": {"cell": {"a": 3.255, "c": 19.965}, "sites": [["W", "1a", 0, 0, 0], ["Mo", "1a", 0, 0, 0.3498], ["Mo", "1b", "1/3", "2/3", 0.6801], ["Se", "1a", 0, 0, 0.5962], ["Se", "1a", 0, 0, 0.7639], ["Se", "1b", "1/3", "2/3", 0.2659], ["Se", "1b", "1/3", "2/3", 0.4337], ["S", "1b", "1/3", "2/3", 0.0769], ["S", "1b", "1/3", "2/3", 0.9231]], "relaxed_in": "r²SCAN+rVV10", "starting_structure": "a calculated one from the Alexandria database"}, "ground_state": {"method": "r²SCAN+rVV10", "program": "dft", "energy_above_hull_meV_per_atom": 21, "magnetic_order": "none"}, "notes_on_the_results": {"notes": ["Those differ slightly, which adds to the error of any difference between the runs, and can by itself fail a check.", "The field's k-mesh was a little too coarse. So HSE06's response is corrected by two thirds of the change that r²SCAN shows from that mesh to a converged one, since HSE06's electronic permittivity changed by about that share in our tests. Uncorrected, the mean electronic permittivity is 11.13.", "Where the gap without exact exchange is narrow or closed, as it is here, HSE06's electronic permittivity can be far off.", "The remaining notes are on the crystal's structure and ground state.", "In a separate calculation of its elastic constants at 0 K, a strain lowered the structure's energy, so it came out mechanically unstable. These values are for it undistorted.", "At its size, the gap in r²SCAN+rVV10 is typically 20 to 40% too narrow, by our tests, and can be under half the real one."]}, "run_times": {"this_property": ["HSE06 single point (9 atoms, 98 k-points): 27 s on 16 vCPUs (AMD EPYC).", "HSE06 DFPT permittivity and Born charges with their ground state (9 atoms, 98 k-points): 7.6 min on 32 vCPUs (AMD EPYC).", "r²SCAN DFPT permittivity and Born charges with their ground state (9 atoms, 98 k-points): 57 s on 16 vCPUs (AMD EPYC).", "r²SCAN DFPT permittivity and Born charges with their ground state (9 atoms, 144 k-points, further k-points of its own for the field's response): 30 s on 16 vCPUs (AMD EPYC).", "Together these used 4.6 vCPU-hours."]}}